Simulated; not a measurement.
{"material": "amorphous Al₀.₈Hf₀.₂O₁.₁₆N₀.₂₉ on GaN", "family": "amorphous insulators on GaN and silicon carbide", "design": {"channel": "GaN", "host": "Al", "guest": "Hf", "share": 0.2, "nitrogen": 0.2}, "what": "one periodic stack of amorphous Al₀.₈Hf₀.₂O₁.₁₆N₀.₂₉ and GaN(0001), with two interfaces", "formula": "Al40Ga120Hf10H18N136O65", "method": "Quenched from the melt with the learned potential PET-MAD, and partly relaxed in r²SCAN with the channel's inner planes held. The barriers use this stack's line-up, HSE06 edges for the channel, and dielectric-dependent PBE0 edges for the vibrating glass. The channel is two mirrored halves, whose backs are capped with hydrogen and face each other across a gap.", "check_against_measurements": {"summary": "Barriers for holes were compared with 18 photoemission values from three groups, mostly of simple oxides on GaN. A change of insulator within one group's values was 0.63 eV off, against 1.03 eV for predicting no change, but among the metal oxides alone it was hardly better than predicting no change. Barriers for electrons failed the same check (1.6 eV off, no better than no change), and oxynitrides, the interface's own dipole and the other properties are unchecked.", "properties": {"barrier for holes": {"bar": "missed, with an error in a change of 0.63 eV, where 0.5 was allowed and predicting no change gives 1.03", "least_change_taken_as_resolved": "0.65 eV"}}, "failed": {"barrier for electrons": "an error in a change of 1.63 eV, against a bar of 0.50 and 1.60 for predicting no change"}}, "known_limit": "Against 12 measured cases on GaN and SiC, ten of this method's conduction edges were within about 0.8 eV, as often high as low. MgO's was about 3 eV too low, and that of an oxide of Al and Ti 1.5 eV too high. So a change in the barrier for electrons between insulators was no better than predicting none.", "caveats": ["By our own rule, a cell is partly crystallised if its cations' strongest Bragg peak is over half a perfect crystal's. Glassy ones have 0.15 to 0.4 of it, and some lie between.", "The hybrid's gaps of these glasses can miss those of real films by about 2 eV either way. Silica's is 9.9 eV against a measured 8.9 (Afanas'ev and Stesmans, 2000), and MgO's barriers on GaN are 2.3 eV for holes and 0.1 for electrons, against a measured 1.2 and 2.8 (Supardan and colleagues, 2019)."], "against_photoemission": "This very pair wasn't compared. In the check's Al₂O₃ on GaN, the insulator's conduction edge over the channel's valence edge is 0.13 eV above the median of 3 series of measurements (whose values span 0.8 eV), and the barrier for holes is within 0.1 eV of the median of 2 series of measurements (whose values span 0.8 eV). Nitrogen moves the valence edge, and this design may miss by another amount.", "quench_ps": 13.8, "partly_crystallised": false, "strongest_bragg_peak_of_the_cations": 0.266, "barriers_ev": {"electrons": 1.457, "holes": 1.206}, "r2scan_gap_at_one_k_point_ev": 1.953, "largest_force_left_ev_angstrom": 0.03, "structure_from_learned_potential": {"lattice_angstrom": [[9.567, 5.524, 0.0], [-9.567, 5.524, 0.0], [0.0, 0.0, 45.927]], "sites_fractional": [["Ga", 0.0069, 0.5083, 0.6095], ["Ga", 0.1697, 0.845, 0.6096], ["Ga", 0.0019, 0.0077, 0.6118], ["Ga", 0.1667, 0.334, 0.6095], ["Ga", 0.3361, 0.6787, 0.6122], ["Ga", 0.3405, 0.1779, 0.6094], ["Ga", 0.501, 0.5051, 0.6109], ["Ga", 0.6751, 0.8438, 0.6107], ["Ga", 0.5033, 0.0062, 0.6096], ["Ga", 0.6739, 0.3448, 0.6099], ["Ga", 0.8457, 0.6768, 0.6135], ["Ga", 0.8398, 0.1714, 0.6123], ["N", 0.1718, 0.6775, 0.5969], ["N", 0.3394, 0.0093, 0.596], ["N", 0.17, 0.1689, 0.5964], ["N", 0.3345, 0.5089, 0.5981], ["N", 0.5043, 0.8385, 0.597], ["N", 0.5066, 0.343, 0.5958], ["N", 0.6735, 0.6724, 0.5996], ["N", 0.8381, 0.0077, 0.5961], ["N", 0.6727, 0.1743, 0.5984], ["N", 0.8414, 0.5106, 0.5968], ["N", 0.0018, 0.8414, 0.5966], ["N", 0.0023, 0.339, 0.5967], ["Ga", 0.1677, 0.6681, 0.5543], ["Ga", 0.334, 0.0011, 0.5539], ["Ga", 0.1665, 0.1659, 0.5541], ["Ga", 0.3335, 0.5015, 0.5548], ["Ga", 0.5003, 0.8334, 0.5544], ["Ga", 0.5008, 0.3345, 0.5539], ["Ga", 0.6684, 0.6674, 0.5554], ["Ga", 0.8344, 0.0012, 0.5542], ["Ga", 0.6682, 0.1678, 0.5549], ["Ga", 0.8346, 0.5021, 0.5544], ["Ga", 0.9995, 0.8341, 0.5545], ["Ga", 0.9997, 0.3335, 0.5543], ["N", 0.0, 0.5, 0.5404], ["N", 0.1667, 0.8333, 0.5404], ["N", 0.0, 0.0, 0.5404], ["N", 0.1667, 0.3333, 0.5404], ["N", 0.3333, 0.6667, 0.5404], ["N", 0.3333, 0.1667, 0.5404], ["N", 0.5, 0.5, 0.5404], ["N", 0.6667, 0.8333, 0.5404], ["N", 0.5, 0.0, 0.5404], ["N", 0.6667, 0.3333, 0.5404], ["N", 0.8333, 0.6667, 0.5404], ["N", 0.8333, 0.1667, 0.5404], ["Ga", 0.0, 0.5, 0.4978], ["Ga", 0.1667, 0.8333, 0.4978], ["Ga", 0.0, 0.0, 0.4978], ["Ga", 0.1667, 0.3333, 0.4978], ["Ga", 0.3333, 0.6667, 0.4978], ["Ga", 0.3333, 0.1667, 0.4978], ["Ga", 0.5, 0.5, 0.4978], ["Ga", 0.6667, 0.8333, 0.4978], ["Ga", 0.5, 0.0, 0.4978], ["Ga", 0.6667, 0.3333, 0.4978], ["Ga", 0.8333, 0.6667, 0.4978], ["Ga", 0.8333, 0.1667, 0.4978], ["N", 0.1667, 0.6667, 0.4839], ["N", 0.3333, 1.0, 0.4839], ["N", 0.1667, 0.1667, 0.4839], ["N", 0.3333, 0.5, 0.4839], ["N", 0.5, 0.8333, 0.4839], ["N", 0.5, 0.3333, 0.4839], ["N", 0.6667, 0.6667, 0.4839], ["N", 0.8333, 1.0, 0.4839], ["N", 0.6667, 0.1667, 0.4839], ["N", 0.8333, 0.5, 0.4839], ["N", 0.0, 0.8333, 0.4839], ["N", 1.0, 0.3333, 0.4839], ["Ga", 0.1667, 0.6667, 0.4413], ["Ga", 0.3333, 1.0, 0.4413], ["Ga", 0.1667, 0.1667, 0.4413], ["Ga", 0.3333, 0.5, 0.4413], ["Ga", 0.5, 0.8333, 0.4413], ["Ga", 0.5, 0.3333, 0.4413], ["Ga", 0.6667, 0.6667, 0.4413], ["Ga", 0.8333, 1.0, 0.4413], ["Ga", 0.6667, 0.1667, 0.4413], ["Ga", 0.8333, 0.5, 0.4413], ["Ga", 0.0, 0.8333, 0.4413], ["Ga", 1.0, 0.3333, 0.4413], ["N", 0.0, 0.5, 0.4273], ["N", 0.1667, 0.8333, 0.4273], ["N", 0.0, 0.0, 0.4273], ["N", 0.1667, 0.3333, 0.4273], ["N", 0.3333, 0.6667, 0.4273], ["N", 0.3333, 0.1667, 0.4273], ["N", 0.5, 0.5, 0.4273], ["N", 0.6667, 0.8333, 0.4273], ["N", 0.5, 0.0, 0.4273], ["N", 0.6667, 0.3333, 0.4273], ["N", 0.8333, 0.6667, 0.4273], ["N", 0.8333, 0.1667, 0.4273], ["Ga", 0.0, 0.5, 0.3847], ["Ga", 0.1667, 0.8333, 0.3847], ["Ga", 0.0, 0.0, 0.3847], ["Ga", 0.1667, 0.3333, 0.3847], ["Ga", 0.3333, 0.6667, 0.3847], ["Ga", 0.3333, 0.1667, 0.3847], ["Ga", 0.5, 0.5, 0.3847], ["Ga", 0.6667, 0.8333, 0.3847], ["Ga", 0.5, 0.0, 0.3847], ["Ga", 0.6667, 0.3333, 0.3847], ["Ga", 0.8333, 0.6667, 0.3847], ["Ga", 0.8333, 0.1667, 0.3847], ["N", 0.1667, 0.6667, 0.3708], ["N", 0.3333, 1.0, 0.3708], ["N", 0.1667, 0.1667, 0.3708], ["N", 0.3333, 0.5, 0.3708], ["N", 0.5, 0.8333, 0.3708], ["N", 0.5, 0.3333, 0.3708], ["N", 0.6667, 0.6667, 0.3708], ["N", 0.8333, 1.0, 0.3708], ["N", 0.6667, 0.1667, 0.3708], ["N", 0.8333, 0.5, 0.3708], ["N", 0.0, 0.8333, 0.3708], ["N", 1.0, 0.3333, 0.3708], ["H", 0.3333, 1.0, 0.3486], ["H", 0.1667, 0.1667, 0.3486], ["H", 0.3333, 0.5, 0.3486], ["H", 0.5, 0.8333, 0.3486], ["H", 0.6667, 0.6667, 0.3486], ["H", 0.6667, 0.1667, 0.3486], ["H", 0.8333, 0.5, 0.3486], ["H", 0.0, 0.8333, 0.3486], ["H", 1.0, 0.3333, 0.3486], ["Ga", 0.9943, 0.4986, 0.9969], ["Ga", 0.1664, 0.8307, 0.9985], ["Ga", 0.9988, 0.9976, 0.001], ["Ga", 0.1608, 0.3298, 0.0], ["Ga", 0.3321, 0.6638, 0.0013], ["Ga", 0.3319, 0.1616, 0.9982], ["Ga", 0.4982, 0.4943, 0.9978], ["Ga", 0.6701, 0.8286, 0.0013], ["Ga", 0.5042, 0.9985, 0.9988], ["Ga", 0.6643, 0.3288, 0.9995], ["Ga", 0.8385, 0.6705, 0.0049], ["Ga", 0.8375, 0.1667, 0.0022], ["N", 0.1626, 0.6615, 0.0129], ["N", 0.3368, 0.9983, 0.0134], ["N", 0.1673, 0.1666, 0.013], ["N", 0.3318, 0.4955, 0.0131], ["N", 0.5014, 0.83, 0.0137], ["N", 0.496, 0.3294, 0.0131], ["N", 0.6625, 0.6595, 0.0142], ["N", 0.8339, 0.9973, 0.0156], ["N", 0.6683, 0.1648, 0.0141], ["N", 0.8315, 0.497, 0.0142], ["N", 0.0065, 0.8367, 0.0159], ["N", 0.0002, 0.3376, 0.0138], ["Ga", 0.1651, 0.6659, 0.0558], ["Ga", 0.3339, 0.9999, 0.0558], ["Ga", 0.1675, 0.1668, 0.0561], ["Ga", 0.3336, 0.4993, 0.0561], ["Ga", 0.5003, 0.8336, 0.0564], ["Ga", 0.4991, 0.3327, 0.0558], ["Ga", 0.6649, 0.6652, 0.0569], ["Ga", 0.8337, 0.9996, 0.0573], ["Ga", 0.6663, 0.1662, 0.0565], ["Ga", 0.8334, 0.4984, 0.0566], ["Ga", 0.0023, 0.8348, 0.0575], ["Ga", 0.0004, 0.335, 0.0565], ["N", 0.0, 0.5, 0.0705], ["N", 0.1667, 0.8333, 0.0705], ["N", 0.0, 0.0, 0.0705], ["N", 0.1667, 0.3333, 0.0705], ["N", 0.3333, 0.6667, 0.0705], ["N", 0.3333, 0.1667, 0.0705], ["N", 0.5, 0.5, 0.0705], ["N", 0.6667, 0.8333, 0.0705], ["N", 0.5, 0.0, 0.0705], ["N", 0.6667, 0.3333, 0.0705], ["N", 0.8333, 0.6667, 0.0705], ["N", 0.8333, 0.1667, 0.0705], ["Ga", 0.0, 0.5, 0.1131], ["Ga", 0.1667, 0.8333, 0.1131], ["Ga", 0.0, 0.0, 0.1131], ["Ga", 0.1667, 0.3333, 0.1131], ["Ga", 0.3333, 0.6667, 0.1131], ["Ga", 0.3333, 0.1667, 0.1131], ["Ga", 0.5, 0.5, 0.1131], ["Ga", 0.6667, 0.8333, 0.1131], ["Ga", 0.5, 0.0, 0.1131], ["Ga", 0.6667, 0.3333, 0.1131], ["Ga", 0.8333, 0.6667, 0.1131], ["Ga", 0.8333, 0.1667, 0.1131], ["N", 0.1667, 0.6667, 0.127], ["N", 0.3333, 1.0, 0.127], ["N", 0.1667, 0.1667, 0.127], ["N", 0.3333, 0.5, 0.127], ["N", 0.5, 0.8333, 0.127], ["N", 0.5, 0.3333, 0.127], ["N", 0.6667, 0.6667, 0.127], ["N", 0.8333, 1.0, 0.127], ["N", 0.6667, 0.1667, 0.127], ["N", 0.8333, 0.5, 0.127], ["N", 0.0, 0.8333, 0.127], ["N", 1.0, 0.3333, 0.127], ["Ga", 0.1667, 0.6667, 0.1697], ["Ga", 0.3333, 1.0, 0.1697], ["Ga", 0.1667, 0.1667, 0.1697], ["Ga", 0.3333, 0.5, 0.1697], ["Ga", 0.5, 0.8333, 0.1697], ["Ga", 0.5, 0.3333, 0.1697], ["Ga", 0.6667, 0.6667, 0.1697], ["Ga", 0.8333, 1.0, 0.1697], ["Ga", 0.6667, 0.1667, 0.1697], ["Ga", 0.8333, 0.5, 0.1697], ["Ga", 0.0, 0.8333, 0.1697], ["Ga", 1.0, 0.3333, 0.1697], ["N", 0.0, 0.5, 0.1836], ["N", 0.1667, 0.8333, 0.1836], ["N", 0.0, 0.0, 0.1836], ["N", 0.1667, 0.3333, 0.1836], ["N", 0.3333, 0.6667, 0.1836], ["N", 0.3333, 0.1667, 0.1836], ["N", 0.5, 0.5, 0.1836], ["N", 0.6667, 0.8333, 0.1836], ["N", 0.5, 0.0, 0.1836], ["N", 0.6667, 0.3333, 0.1836], ["N", 0.8333, 0.6667, 0.1836], ["N", 0.8333, 0.1667, 0.1836], ["Ga", 0.0, 0.5, 0.2262], ["Ga", 0.1667, 0.8333, 0.2262], ["Ga", 0.0, 0.0, 0.2262], ["Ga", 0.1667, 0.3333, 0.2262], ["Ga", 0.3333, 0.6667, 0.2262], ["Ga", 0.3333, 0.1667, 0.2262], ["Ga", 0.5, 0.5, 0.2262], ["Ga", 0.6667, 0.8333, 0.2262], ["Ga", 0.5, 0.0, 0.2262], ["Ga", 0.6667, 0.3333, 0.2262], ["Ga", 0.8333, 0.6667, 0.2262], ["Ga", 0.8333, 0.1667, 0.2262], ["N", 0.1667, 0.6667, 0.2401], ["N", 0.3333, 1.0, 0.2401], ["N", 0.1667, 0.1667, 0.2401], ["N", 0.3333, 0.5, 0.2401], ["N", 0.5, 0.8333, 0.2401], ["N", 0.5, 0.3333, 0.2401], ["N", 0.6667, 0.6667, 0.2401], ["N", 0.8333, 1.0, 0.2401], ["N", 0.6667, 0.1667, 0.2401], ["N", 0.8333, 0.5, 0.2401], ["N", 0.0, 0.8333, 0.2401], ["N", 1.0, 0.3333, 0.2401], ["H", 0.3333, 1.0, 0.2623], ["H", 0.1667, 0.1667, 0.2623], ["H", 0.3333, 0.5, 0.2623], ["H", 0.5, 0.8333, 0.2623], ["H", 0.6667, 0.6667, 0.2623], ["H", 0.6667, 0.1667, 0.2623], ["H", 0.8333, 0.5, 0.2623], ["H", 0.0, 0.8333, 0.2623], ["H", 1.0, 0.3333, 0.2623], ["O", 0.0747, 0.5653, 0.7683], ["Al", 0.5076, 0.3192, 0.8699], ["Hf", 0.8545, 0.5171, 0.6787], ["O", 0.8783, 0.9809, 0.8076], ["O", 0.5157, 0.3367, 0.9088], ["Hf", 0.5075, 0.8813, 0.7288], ["O", 0.3147, 0.674, 0.7332], ["Al", 0.0519, 0.7317, 0.9023], ["O", 0.0757, 0.6485, 0.7023], ["O", 0.7888, 0.0112, 0.9164], ["O", 0.5178, 0.744, 0.6975], ["O", 0.1476, 0.3438, 0.9584], ["O", 0.6038, 0.1226, 0.8985], ["O", 0.8755, 0.9998, 0.867], ["O", 0.4241, 0.3645, 0.764], ["N", 0.3821, 0.8668, 0.8149], ["Al", 0.2419, 0.9647, 0.7283], ["Al", 0.8453, 0.8203, 0.9416], ["O", 0.9329, 0.2936, 0.9117], ["Al", 0.303, 0.4098, 0.6707], ["O", 0.0224, 0.5204, 0.6499], ["Al", 0.4981, 0.5419, 0.7775], ["Al", 0.9928, 0.869, 0.6731], ["O", 0.3701, 0.937, 0.7098], ["O", 0.1431, 0.419, 0.8665], ["N", 0.874, 0.7391, 0.8504], ["O", 0.8489, 0.3357, 0.6907], ["Al", 0.5463, 0.3807, 0.671], ["O", 0.8984, 0.6973, 0.6542], ["Al", 0.2245, 0.3246, 0.8841], ["O", 0.3228, 0.1372, 0.739], ["O", 0.0927, 0.7836, 0.8103], ["O", 0.6998, 0.6414, 0.9238], ["O", 0.5649, 0.5572, 0.8117], ["Al", 0.5261, 0.5104, 0.9147], ["Al", 0.9996, 0.2048, 0.9348], ["O", 0.418, 0.8061, 0.8981], ["O", 0.1664, 0.5701, 0.819], ["Al", 0.9802, 0.466, 0.9187], ["O", 0.0625, 0.3136, 0.8052], ["O", 0.4696, 0.4752, 0.6511], ["N", 0.6885, 0.5153, 0.6984], ["Al", 0.1628, 0.4653, 0.7811], ["O", 0.9507, 0.4933, 0.9562], ["O", 0.6795, 0.3895, 0.8539], ["O", 0.003, 0.9879, 0.9605], ["Al", 0.3514, 0.6869, 0.8154], ["N", 0.3462, 0.3248, 0.8542], ["O", 0.6106, 0.997, 0.8515], ["Al", 0.0303, 0.3943, 0.8366], ["O", 0.5137, 0.2326, 0.6956], ["O", 0.8603, 0.6955, 0.9653], ["O", 0.4636, 0.4857, 0.957], ["N", 0.883, 0.5514, 0.9011], ["Al", 0.568, 0.0035, 0.8119], ["O", 0.6892, 0.3942, 0.649], ["Al", 0.7017, 0.9992, 0.9486], ["O", 0.6634, 0.2248, 0.7394], ["O", 0.5866, 0.9645, 0.7684], ["Al", 0.2872, 0.5024, 0.7206], ["O", 0.3192, 0.1334, 0.9569], ["Al", 0.1501, 0.9802, 0.9424], ["Al", 0.2818, 0.1429, 0.8384], ["Al", 0.7711, 0.5712, 0.8694], ["O", 0.4212, 0.1364, 0.858], ["O", 0.329, 0.6509, 0.9598], ["O", 0.8806, 0.1685, 0.761], ["Al", 0.8589, 0.8887, 0.8385], ["Hf", 0.3399, 0.0285, 0.6707], ["O", 0.3508, 0.5728, 0.7864], ["Al", 0.9705, 0.137, 0.7903], ["O", 0.1438, 0.9548, 0.6979], ["O", 0.0998, 0.1486, 0.7642], ["N", 0.2778, 0.0844, 0.8014], ["O", 0.968, 0.9872, 0.6515], ["Al", 0.2772, 0.1889, 0.7719], ["O", 0.4814, 0.9911, 0.6506], ["Al", 0.7559, 0.3167, 0.8307], ["Hf", 0.7759, 0.1119, 0.8814], ["Al", 0.0633, 0.8255, 0.8462], ["O", 0.1552, 0.3022, 0.6487], ["O", 0.205, 0.8441, 0.7565], ["N", 0.3472, 0.4936, 0.9071], ["Hf", 0.653, 0.6739, 0.7085], ["O", 0.3379, 0.7166, 0.6532], ["Hf", 0.2884, 0.6108, 0.8838], ["Al", 0.1729, 0.6129, 0.6731], ["O", 0.7087, 0.8487, 0.9611], ["Al", 0.53, 0.8683, 0.6682], ["O", 0.8344, 0.8502, 0.6957], ["O", 0.3393, 0.9867, 0.9123], ["Al", 0.8319, 0.0095, 0.675], ["N", 0.6752, 0.1855, 0.8037], ["O", 0.1733, 0.8884, 0.6486], ["O", 0.9745, 0.1653, 0.7007], ["Al", 0.0411, 0.6104, 0.8032], ["O", 0.1474, 0.6232, 0.9122], ["N", 0.1105, 0.1765, 0.9069], ["Al", 0.4515, 0.3098, 0.7263], ["O", 0.1545, 0.3911, 0.7461], ["O", 0.6768, 0.8814, 0.6499], ["Al", 0.1564, 0.6765, 0.7378], ["Al", 0.2602, 0.9132, 0.7952], ["O", 0.1655, 0.7899, 0.8703], ["O", 0.8659, 0.2685, 0.8521], ["Al", 0.0061, 0.305, 0.6746], ["Al", 0.4742, 0.5161, 0.8436], ["O", 0.3786, 0.2011, 0.6495], ["Hf", 0.7799, 0.5205, 0.9416], ["O", 0.5884, 0.5371, 0.8741], ["N", 0.6471, 0.3298, 0.9589], ["N", 0.6492, 0.0129, 0.6978], ["Al", 0.3102, 0.4888, 0.947], ["O", 0.5977, 0.6588, 0.7493], ["O", 0.9147, 0.4689, 0.8214], ["N", 0.1823, 0.8409, 0.9579], ["O", 0.1172, 0.0074, 0.854], ["N", 0.0075, 0.8704, 0.9131], ["Al", 0.0226, 0.0111, 0.8879], ["Al", 0.0247, 0.2134, 0.7368], ["Hf", 0.433, 0.9724, 0.8741], ["Hf", 0.3389, 0.8278, 0.9395], ["N", 0.1825, 0.4671, 0.6877], ["O", 0.4099, 0.638, 0.8471], ["O", 0.8697, 0.1691, 0.6517], ["N", 0.3895, 0.4147, 0.7061], ["Al", 0.6806, 0.1968, 0.7034], ["Al", 0.7125, 0.1567, 0.7671], ["O", 0.8563, 0.1494, 0.9627], ["Hf", 0.5029, 0.1708, 0.9344], ["N", 0.529, 0.9933, 0.9566]]}, "structure_after_r2scan": {"lattice_angstrom": [[9.567, 5.524, 0.0], [-9.567, 5.524, 0.0], [0.0, 0.0, 45.927]], "sites_fractional": [["Ga", 0.0052, 0.5062, 0.6094], ["Ga", 0.1698, 0.8417, 0.6089], ["Ga", 0.9989, 0.004, 0.6126], ["Ga", 0.1652, 0.3313, 0.61], ["Ga", 0.3345, 0.6764, 0.6119], ["Ga", 0.3391, 0.1754, 0.6093], ["Ga", 0.4997, 0.5029, 0.6112], ["Ga", 0.6725, 0.8421, 0.6106], ["Ga", 0.5015, 0.0047, 0.6098], ["Ga", 0.6726, 0.3426, 0.6097], ["Ga", 0.8446, 0.6753, 0.6137], ["Ga", 0.8381, 0.1695, 0.6123], ["N", 0.1705, 0.674, 0.5964], ["N", 0.3388, 0.0082, 0.5956], ["N", 0.1677, 0.1661, 0.5967], ["N", 0.3333, 0.5063, 0.5982], ["N", 0.5022, 0.8372, 0.5969], ["N", 0.5053, 0.3415, 0.5958], ["N", 0.6719, 0.6708, 0.5997], ["N", 0.8367, 0.0058, 0.5962], ["N", 0.6713, 0.1723, 0.5982], ["N", 0.8399, 0.5093, 0.5968], ["N", 0.0013, 0.8398, 0.5968], ["N", 0.0013, 0.3369, 0.5968], ["Ga", 0.1676, 0.6676, 0.5542], ["Ga", 0.3342, 0.0012, 0.5538], ["Ga", 0.166, 0.1654, 0.5544], ["Ga", 0.3333, 0.5011, 0.555], ["Ga", 0.5, 0.8334, 0.5544], ["Ga", 0.5006, 0.3344, 0.5539], ["Ga", 0.6682, 0.6672, 0.5556], ["Ga", 0.8344, 0.0011, 0.5544], ["Ga", 0.6678, 0.1674, 0.5549], ["Ga", 0.8345, 0.5022, 0.5545], ["Ga", 0.9993, 0.8342, 0.5547], ["Ga", 0.9997, 0.3332, 0.5545], ["N", 0.0, 0.5, 0.5404], ["N", 0.1667, 0.8333, 0.5404], ["N", 0.0, 0.0, 0.5404], ["N", 0.1667, 0.3333, 0.5404], ["N", 0.3333, 0.6667, 0.5404], ["N", 0.3333, 0.1667, 0.5404], ["N", 0.5, 0.5, 0.5404], ["N", 0.6667, 0.8333, 0.5404], ["N", 0.5, 0.0, 0.5404], ["N", 0.6667, 0.3333, 0.5404], ["N", 0.8333, 0.6667, 0.5404], ["N", 0.8333, 0.1667, 0.5404], ["Ga", 0.0, 0.5, 0.4978], ["Ga", 0.1667, 0.8333, 0.4978], ["Ga", 0.0, 0.0, 0.4978], ["Ga", 0.1667, 0.3333, 0.4978], ["Ga", 0.3333, 0.6667, 0.4978], ["Ga", 0.3333, 0.1667, 0.4978], ["Ga", 0.5, 0.5, 0.4978], ["Ga", 0.6667, 0.8333, 0.4978], ["Ga", 0.5, 0.0, 0.4978], ["Ga", 0.6667, 0.3333, 0.4978], ["Ga", 0.8333, 0.6667, 0.4978], ["Ga", 0.8333, 0.1667, 0.4978], ["N", 0.1667, 0.6667, 0.4839], ["N", 0.3333, 1.0, 0.4839], ["N", 0.1667, 0.1667, 0.4839], ["N", 0.3333, 0.5, 0.4839], ["N", 0.5, 0.8333, 0.4839], ["N", 0.5, 0.3333, 0.4839], ["N", 0.6667, 0.6667, 0.4839], ["N", 0.8333, 1.0, 0.4839], ["N", 0.6667, 0.1667, 0.4839], ["N", 0.8333, 0.5, 0.4839], ["N", 0.0, 0.8333, 0.4839], ["N", 1.0, 0.3333, 0.4839], ["Ga", 0.1667, 0.6667, 0.4413], ["Ga", 0.3333, 1.0, 0.4413], ["Ga", 0.1667, 0.1667, 0.4413], ["Ga", 0.3333, 0.5, 0.4413], ["Ga", 0.5, 0.8333, 0.4413], ["Ga", 0.5, 0.3333, 0.4413], ["Ga", 0.6667, 0.6667, 0.4413], ["Ga", 0.8333, 1.0, 0.4413], ["Ga", 0.6667, 0.1667, 0.4413], ["Ga", 0.8333, 0.5, 0.4413], ["Ga", 0.0, 0.8333, 0.4413], ["Ga", 1.0, 0.3333, 0.4413], ["N", 0.0, 0.5, 0.4273], ["N", 0.1667, 0.8333, 0.4273], ["N", 0.0, 0.0, 0.4273], ["N", 0.1667, 0.3333, 0.4273], ["N", 0.3333, 0.6667, 0.4273], ["N", 0.3333, 0.1667, 0.4273], ["N", 0.5, 0.5, 0.4273], ["N", 0.6667, 0.8333, 0.4273], ["N", 0.5, 0.0, 0.4273], ["N", 0.6667, 0.3333, 0.4273], ["N", 0.8333, 0.6667, 0.4273], ["N", 0.8333, 0.1667, 0.4273], ["Ga", 0.0, 0.5, 0.3847], ["Ga", 0.1667, 0.8333, 0.3847], ["Ga", 0.0, 0.0, 0.3847], ["Ga", 0.1667, 0.3333, 0.3847], ["Ga", 0.3333, 0.6667, 0.3847], ["Ga", 0.3333, 0.1667, 0.3847], ["Ga", 0.5, 0.5, 0.3847], ["Ga", 0.6667, 0.8333, 0.3847], ["Ga", 0.5, 0.0, 0.3847], ["Ga", 0.6667, 0.3333, 0.3847], ["Ga", 0.8333, 0.6667, 0.3847], ["Ga", 0.8333, 0.1667, 0.3847], ["N", 0.1667, 0.6667, 0.3708], ["N", 0.3333, 1.0, 0.3708], ["N", 0.1667, 0.1667, 0.3708], ["N", 0.3333, 0.5, 0.3708], ["N", 0.5, 0.8333, 0.3708], ["N", 0.5, 0.3333, 0.3708], ["N", 0.6667, 0.6667, 0.3708], ["N", 0.8333, 1.0, 0.3708], ["N", 0.6667, 0.1667, 0.3708], ["N", 0.8333, 0.5, 0.3708], ["N", 0.0, 0.8333, 0.3708], ["N", 1.0, 0.3333, 0.3708], ["H", 0.3333, 1.0, 0.3486], ["H", 0.1667, 0.1667, 0.3486], ["H", 0.3333, 0.5, 0.3486], ["H", 0.5, 0.8333, 0.3486], ["H", 0.6667, 0.6667, 0.3486], ["H", 0.6667, 0.1667, 0.3486], ["H", 0.8333, 0.5, 0.3486], ["H", 0.0, 0.8333, 0.3486], ["H", 1.0, 0.3333, 0.3486], ["Ga", 0.9909, 0.4958, 0.9968], ["Ga", 0.1641, 0.8275, 0.9989], ["Ga", 0.9958, 0.9936, 0.0008], ["Ga", 0.1574, 0.3265, 1.0], ["Ga", 0.3293, 0.6602, 0.0014], ["Ga", 0.3286, 0.158, 0.9981], ["Ga", 0.4946, 0.4907, 0.9978], ["Ga", 0.6674, 0.8251, 0.0015], ["Ga", 0.5009, 0.9953, 0.9987], ["Ga", 0.6606, 0.3246, 0.9993], ["Ga", 0.8355, 0.6668, 0.0048], ["Ga", 0.8347, 0.163, 0.0019], ["N", 0.1601, 0.6578, 0.0132], ["N", 0.3345, 0.9961, 0.0137], ["N", 0.1642, 0.1635, 0.0129], ["N", 0.3289, 0.4921, 0.0131], ["N", 0.4987, 0.8267, 0.0137], ["N", 0.4928, 0.3261, 0.0131], ["N", 0.6596, 0.6559, 0.0143], ["N", 0.8318, 0.9944, 0.0156], ["N", 0.6661, 0.1615, 0.014], ["N", 0.8286, 0.4936, 0.0141], ["N", 0.0033, 0.8331, 0.0159], ["N", 0.997, 0.3343, 0.0136], ["Ga", 0.1648, 0.6654, 0.0559], ["Ga", 0.3338, 0.9998, 0.0559], ["Ga", 0.1671, 0.1664, 0.056], ["Ga", 0.3332, 0.4988, 0.0561], ["Ga", 0.4999, 0.8334, 0.0564], ["Ga", 0.4987, 0.3323, 0.0557], ["Ga", 0.6646, 0.6648, 0.0568], ["Ga", 0.8336, 0.9994, 0.0572], ["Ga", 0.666, 0.1659, 0.0563], ["Ga", 0.833, 0.498, 0.0565], ["Ga", 0.0018, 0.8344, 0.0574], ["Ga", 0.9999, 0.3346, 0.0563], ["N", 0.0, 0.5, 0.0705], ["N", 0.1667, 0.8333, 0.0705], ["N", 0.0, 0.0, 0.0705], ["N", 0.1667, 0.3333, 0.0705], ["N", 0.3333, 0.6667, 0.0705], ["N", 0.3333, 0.1667, 0.0705], ["N", 0.5, 0.5, 0.0705], ["N", 0.6667, 0.8333, 0.0705], ["N", 0.5, 0.0, 0.0705], ["N", 0.6667, 0.3333, 0.0705], ["N", 0.8333, 0.6667, 0.0705], ["N", 0.8333, 0.1667, 0.0705], ["Ga", 0.0, 0.5, 0.1131], ["Ga", 0.1667, 0.8333, 0.1131], ["Ga", 0.0, 0.0, 0.1131], ["Ga", 0.1667, 0.3333, 0.1131], ["Ga", 0.3333, 0.6667, 0.1131], ["Ga", 0.3333, 0.1667, 0.1131], ["Ga", 0.5, 0.5, 0.1131], ["Ga", 0.6667, 0.8333, 0.1131], ["Ga", 0.5, 0.0, 0.1131], ["Ga", 0.6667, 0.3333, 0.1131], ["Ga", 0.8333, 0.6667, 0.1131], ["Ga", 0.8333, 0.1667, 0.1131], ["N", 0.1667, 0.6667, 0.127], ["N", 0.3333, 1.0, 0.127], ["N", 0.1667, 0.1667, 0.127], ["N", 0.3333, 0.5, 0.127], ["N", 0.5, 0.8333, 0.127], ["N", 0.5, 0.3333, 0.127], ["N", 0.6667, 0.6667, 0.127], ["N", 0.8333, 1.0, 0.127], ["N", 0.6667, 0.1667, 0.127], ["N", 0.8333, 0.5, 0.127], ["N", 0.0, 0.8333, 0.127], ["N", 1.0, 0.3333, 0.127], ["Ga", 0.1667, 0.6667, 0.1697], ["Ga", 0.3333, 1.0, 0.1697], ["Ga", 0.1667, 0.1667, 0.1697], ["Ga", 0.3333, 0.5, 0.1697], ["Ga", 0.5, 0.8333, 0.1697], ["Ga", 0.5, 0.3333, 0.1697], ["Ga", 0.6667, 0.6667, 0.1697], ["Ga", 0.8333, 1.0, 0.1697], ["Ga", 0.6667, 0.1667, 0.1697], ["Ga", 0.8333, 0.5, 0.1697], ["Ga", 0.0, 0.8333, 0.1697], ["Ga", 1.0, 0.3333, 0.1697], ["N", 0.0, 0.5, 0.1836], ["N", 0.1667, 0.8333, 0.1836], ["N", 0.0, 0.0, 0.1836], ["N", 0.1667, 0.3333, 0.1836], ["N", 0.3333, 0.6667, 0.1836], ["N", 0.3333, 0.1667, 0.1836], ["N", 0.5, 0.5, 0.1836], ["N", 0.6667, 0.8333, 0.1836], ["N", 0.5, 0.0, 0.1836], ["N", 0.6667, 0.3333, 0.1836], ["N", 0.8333, 0.6667, 0.1836], ["N", 0.8333, 0.1667, 0.1836], ["Ga", 0.0, 0.5, 0.2262], ["Ga", 0.1667, 0.8333, 0.2262], ["Ga", 0.0, 0.0, 0.2262], ["Ga", 0.1667, 0.3333, 0.2262], ["Ga", 0.3333, 0.6667, 0.2262], ["Ga", 0.3333, 0.1667, 0.2262], ["Ga", 0.5, 0.5, 0.2262], ["Ga", 0.6667, 0.8333, 0.2262], ["Ga", 0.5, 0.0, 0.2262], ["Ga", 0.6667, 0.3333, 0.2262], ["Ga", 0.8333, 0.6667, 0.2262], ["Ga", 0.8333, 0.1667, 0.2262], ["N", 0.1667, 0.6667, 0.2401], ["N", 0.3333, 1.0, 0.2401], ["N", 0.1667, 0.1667, 0.2401], ["N", 0.3333, 0.5, 0.2401], ["N", 0.5, 0.8333, 0.2401], ["N", 0.5, 0.3333, 0.2401], ["N", 0.6667, 0.6667, 0.2401], ["N", 0.8333, 1.0, 0.2401], ["N", 0.6667, 0.1667, 0.2401], ["N", 0.8333, 0.5, 0.2401], ["N", 0.0, 0.8333, 0.2401], ["N", 1.0, 0.3333, 0.2401], ["H", 0.3333, 1.0, 0.2623], ["H", 0.1667, 0.1667, 0.2623], ["H", 0.3333, 0.5, 0.2623], ["H", 0.5, 0.8333, 0.2623], ["H", 0.6667, 0.6667, 0.2623], ["H", 0.6667, 0.1667, 0.2623], ["H", 0.8333, 0.5, 0.2623], ["H", 0.0, 0.8333, 0.2623], ["H", 1.0, 0.3333, 0.2623], ["O", 0.0622, 0.5517, 0.7683], ["Al", 0.495, 0.3069, 0.8695], ["Hf", 0.8519, 0.513, 0.6791], ["O", 0.8602, 0.9662, 0.8079], ["O", 0.5038, 0.3257, 0.9085], ["Hf", 0.4958, 0.8774, 0.7283], ["O", 0.3041, 0.6674, 0.7343], ["Al", 0.0396, 0.7201, 0.9012], ["O", 0.0665, 0.6398, 0.7026], ["O", 0.7734, 0.997, 0.916], ["O", 0.5045, 0.7394, 0.6978], ["O", 0.1413, 0.338, 0.9584], ["O", 0.5913, 0.1108, 0.8982], ["O", 0.8625, 0.9844, 0.8672], ["O", 0.4075, 0.3476, 0.764], ["N", 0.3693, 0.8525, 0.8137], ["Al", 0.2212, 0.9508, 0.7271], ["Al", 0.8391, 0.8128, 0.9417], ["O", 0.9225, 0.2849, 0.912], ["Al", 0.3008, 0.4113, 0.6712], ["O", 0.0179, 0.5177, 0.6496], ["Al", 0.4838, 0.524, 0.7777], ["Al", 0.9616, 0.8574, 0.6754], ["O", 0.3568, 0.9305, 0.7095], ["O", 0.1319, 0.4081, 0.8666], ["N", 0.8638, 0.7267, 0.8501], ["O", 0.8427, 0.3305, 0.6915], ["Al", 0.5442, 0.372, 0.6703], ["O", 0.8925, 0.6946, 0.6543], ["Al", 0.2135, 0.3141, 0.8839], ["O", 0.3001, 0.1249, 0.7372], ["O", 0.081, 0.7697, 0.8099], ["O", 0.6896, 0.6316, 0.9238], ["O", 0.5528, 0.5417, 0.8118], ["Al", 0.5167, 0.5009, 0.9142], ["Al", 0.9937, 0.2007, 0.9346], ["O", 0.4058, 0.7952, 0.8978], ["O", 0.1542, 0.5566, 0.8189], ["Al", 0.9697, 0.457, 0.9187], ["O", 0.0491, 0.2989, 0.8054], ["O", 0.4674, 0.4701, 0.6515], ["N", 0.6847, 0.5092, 0.6975], ["Al", 0.1494, 0.4503, 0.7813], ["O", 0.9424, 0.4869, 0.9563], ["O", 0.6671, 0.3758, 0.8541], ["O", 0.9977, 0.9776, 0.9607], ["Al", 0.3391, 0.6732, 0.8149], ["N", 0.3339, 0.3133, 0.8539], ["O", 0.5961, 0.9819, 0.8514], ["Al", 0.018, 0.3814, 0.8367], ["O", 0.5037, 0.229, 0.6964], ["O", 0.8509, 0.686, 0.9652], ["O", 0.4559, 0.4784, 0.9571], ["N", 0.8719, 0.5404, 0.9006], ["Al", 0.5545, 0.9892, 0.8116], ["O", 0.6867, 0.3857, 0.6488], ["Al", 0.6938, 0.99, 0.9486], ["O", 0.6513, 0.2142, 0.7399], ["O", 0.5748, 0.9532, 0.7681], ["Al", 0.2758, 0.497, 0.7213], ["O", 0.3124, 0.125, 0.9571], ["Al", 0.1439, 0.9688, 0.9422], ["Al", 0.2691, 0.1308, 0.838], ["Al", 0.7598, 0.5585, 0.8688], ["O", 0.4071, 0.1239, 0.8579], ["O", 0.3225, 0.6442, 0.9599], ["O", 0.8671, 0.1571, 0.7613], ["Al", 0.8448, 0.8739, 0.8386], ["Hf", 0.3313, 0.0196, 0.6703], ["O", 0.3374, 0.5557, 0.7866], ["Al", 0.9539, 0.122, 0.7905], ["O", 0.1202, 0.9353, 0.697], ["O", 0.0834, 0.1339, 0.7645], ["N", 0.2653, 0.0705, 0.8011], ["O", 0.9563, 0.9799, 0.6519], ["Al", 0.2606, 0.1726, 0.7715], ["O", 0.4781, 0.9887, 0.6506], ["Al", 0.7435, 0.303, 0.8308], ["Hf", 0.762, 0.0969, 0.8811], ["Al", 0.0526, 0.8147, 0.8454], ["O", 0.1541, 0.2998, 0.6493], ["O", 0.189, 0.8331, 0.7558], ["N", 0.3374, 0.4844, 0.9069], ["Hf", 0.6264, 0.6506, 0.7086], ["O", 0.3347, 0.71, 0.653], ["Hf", 0.2776, 0.6005, 0.8835], ["Al", 0.1674, 0.6096, 0.6729], ["O", 0.7034, 0.8413, 0.9615], ["Al", 0.5202, 0.8611, 0.668], ["O", 0.8097, 0.8387, 0.6958], ["O", 0.3272, 0.9766, 0.9127], ["Al", 0.815, 0.0048, 0.6756], ["N", 0.6617, 0.1713, 0.8041], ["O", 0.1833, 0.8733, 0.6478], ["O", 0.9647, 0.1573, 0.701], ["Al", 0.028, 0.5961, 0.8032], ["O", 0.1364, 0.6139, 0.9119], ["N", 0.0979, 0.1666, 0.9066], ["Al", 0.4331, 0.299, 0.726], ["O", 0.1428, 0.379, 0.7461], ["O", 0.6674, 0.8776, 0.6496], ["Al", 0.1438, 0.6655, 0.7382], ["Al", 0.2468, 0.8995, 0.7944], ["O", 0.1558, 0.7807, 0.8698], ["O", 0.854, 0.2548, 0.8522], ["Al", 0.0013, 0.2992, 0.6751], ["Al", 0.4621, 0.5042, 0.8435], ["O", 0.3766, 0.1953, 0.6492], ["Hf", 0.77, 0.512, 0.9413], ["O", 0.577, 0.5258, 0.8738], ["N", 0.639, 0.3205, 0.9588], ["N", 0.641, 0.0081, 0.6976], ["Al", 0.3036, 0.4821, 0.9469], ["O", 0.5856, 0.6389, 0.7498], ["O", 0.9026, 0.4555, 0.8218], ["N", 0.1771, 0.8327, 0.9586], ["O", 0.1048, 0.9958, 0.8539], ["N", 0.999, 0.8598, 0.9133], ["Al", 0.0118, 0.9997, 0.8879], ["Al", 0.0112, 0.2018, 0.7373], ["Hf", 0.42, 0.9609, 0.874], ["Hf", 0.3306, 0.8187, 0.9394], ["N", 0.1749, 0.4625, 0.688], ["O", 0.3987, 0.6268, 0.8469], ["O", 0.8645, 0.1668, 0.6518], ["N", 0.3897, 0.4231, 0.707], ["Al", 0.6734, 0.1929, 0.7039], ["Al", 0.6996, 0.1451, 0.7674], ["O", 0.8501, 0.1402, 0.9624], ["Hf", 0.4941, 0.1621, 0.9341], ["N", 0.5211, 0.9849, 0.9568]]}, "definitions": "The barrier for holes is the channel's valence edge less the insulator's, and that for electrons is the insulator's conduction edge less the channel's. By our own rule, the glass's valence edge passes over one filled level for every 20 anions, which in oxides usually puts it 0.2 to 0.7 eV under the highest, and with nitrogen can put it further. Its conduction edge passes over up to as many empty levels that are spread over fewer than ten atoms.", "run_times": ["r²SCAN and HSE06 on the channel's crystal (4 atoms): 11 s on 16 vCPUs (Intel Xeon).", "melt, quench and vibrations of the glass with PET-MAD, 6 runs (123 atoms): 2,396 to 3,025 s each on 4 vCPUs (AMD EPYC).", "r²SCAN relaxation of the glass in the DFT code, 6 runs (123 atoms): 190 to 722 s each on 16 vCPUs (Intel Xeon).", "levels of the glass in the DFT code, once with HSE06 and twice with dielectric-dependent PBE0, 6 runs (123 atoms): 408 to 781 s each on 16 vCPUs (Intel Xeon).", "melt and quench of the insulator on the channel with PET-MAD, 10 runs (299 atoms): 729 to 2,832 s each on 16 vCPUs (AMD EPYC, Intel Xeon).", "r²SCAN relaxation of the stack in the DFT code, 10 runs (389 atoms): 439 to 1,139 s each on 16 vCPUs (AMD EPYC, Intel Xeon)."]}